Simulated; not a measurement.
{"material": "amorphous In₀.₇Ti₀.₃O₁.₂N₀.₃ on 4H-SiC", "family": "amorphous insulators on GaN and silicon carbide", "design": {"channel": "4H-SiC", "host": "In", "guest": "Ti", "share": 0.3, "nitrogen": 0.2}, "what": "one periodic stack of amorphous In₀.₇Ti₀.₃O₁.₂N₀.₃ and 4H-SiC(0001), with two interfaces", "formula": "In31Ti13C120H24N15O62Si120", "method": "Quenched from the melt with the learned potential PET-MAD, and partly relaxed in r²SCAN with the channel's inner planes held. The barriers use this stack's line-up, HSE06 edges for the channel, and dielectric-dependent PBE0 edges for the vibrating glass. The channel is two mirrored halves, whose backs are capped with hydrogen and face each other across a gap.", "check_against_measurements": {"summary": "Barriers for holes were compared with 18 photoemission values from three groups, mostly of simple oxides on GaN. A change of insulator within one group's values was 0.63 eV off, against 1.03 eV for predicting no change, but among the metal oxides alone it was hardly better than predicting no change. Barriers for electrons failed the same check (1.6 eV off, no better than no change), and oxynitrides, the interface's own dipole and the other properties are unchecked.", "properties": {"barrier for holes": {"bar": "missed, with an error in a change of 0.63 eV, where 0.5 was allowed and predicting no change gives 1.03", "least_change_taken_as_resolved": "0.65 eV"}}, "failed": {"barrier for electrons": "an error in a change of 1.63 eV, against a bar of 0.50 and 1.60 for predicting no change"}}, "known_limit": "Against 12 measured cases on GaN and SiC, ten of this method's conduction edges were within about 0.8 eV, as often high as low. MgO's was about 3 eV too low, and that of an oxide of Al and Ti 1.5 eV too high. So a change in the barrier for electrons between insulators was no better than predicting none.", "caveats": ["By our own rule, a cell is partly crystallised if its cations' strongest Bragg peak is over half a perfect crystal's. Glassy ones have 0.15 to 0.4 of it, and some lie between.", "The hybrid's gaps of these glasses can miss those of real films by about 2 eV either way. Silica's is 9.9 eV against a measured 8.9 (Afanas'ev and Stesmans, 2000), and MgO's barriers on GaN are 2.3 eV for holes and 0.1 for electrons, against a measured 1.2 and 2.8 (Supardan and colleagues, 2019)."], "quench_ps": 13.8, "partly_crystallised": false, "strongest_bragg_peak_of_the_cations": 0.253, "barriers_ev": {"electrons": -1.75, "holes": 1.363}, "r2scan_gap_at_one_k_point_ev": 0.763, "largest_force_left_ev_angstrom": 1.151, "structure_from_learned_potential": {"lattice_angstrom": [[9.228, 5.328, 0.0], [-9.228, 5.328, 0.0], [0.0, 0.0, 46.167]], "sites_fractional": [["Si", 0.9962, 0.5021, 0.5934], ["Si", 0.1635, 0.834, 0.5942], ["Si", 0.9927, 0.9988, 0.5955], ["Si", 0.1595, 0.3328, 0.5954], ["Si", 0.3284, 0.6671, 0.5936], ["Si", 0.3331, 0.1723, 0.5957], ["Si", 0.5, 0.5051, 0.5945], ["Si", 0.6631, 0.836, 0.5938], ["Si", 0.4958, 0.0021, 0.5919], ["Si", 0.6678, 0.3398, 0.5923], ["Si", 0.8319, 0.6681, 0.5932], ["Si", 0.8252, 0.1677, 0.5935], ["C", 0.1638, 0.668, 0.5796], ["C", 0.3291, 0.0033, 0.5803], ["C", 0.1635, 0.1677, 0.5817], ["C", 0.3288, 0.4993, 0.581], ["C", 0.4962, 0.8337, 0.5799], ["C", 0.4983, 0.3367, 0.5804], ["C", 0.6657, 0.6702, 0.5802], ["C", 0.8295, 0.0017, 0.5801], ["C", 0.6622, 0.1696, 0.579], ["C", 0.8328, 0.5035, 0.5789], ["C", 0.9978, 0.8353, 0.5804], ["C", 0.9963, 0.3343, 0.5805], ["Si", 0.1661, 0.6669, 0.5391], ["Si", 0.3321, 0.0009, 0.5394], ["Si", 0.1662, 0.1668, 0.5401], ["Si", 0.3321, 0.4993, 0.5397], ["Si", 0.4994, 0.8331, 0.5391], ["Si", 0.4991, 0.3335, 0.5395], ["Si", 0.6666, 0.6673, 0.5393], ["Si", 0.833, 0.0002, 0.5395], ["Si", 0.666, 0.1672, 0.5387], ["Si", 0.8335, 0.5007, 0.5387], ["Si", 0.9998, 0.8339, 0.5395], ["Si", 0.9998, 0.3334, 0.5395], ["C", 0.1667, 0.5, 0.5255], ["C", 0.3333, 0.8333, 0.5255], ["C", 0.1667, 1.0, 0.5255], ["C", 0.3333, 0.3333, 0.5255], ["C", 0.5, 0.6667, 0.5255], ["C", 0.5, 0.1667, 0.5255], ["C", 0.6667, 0.5, 0.5255], ["C", 0.8333, 0.8333, 0.5255], ["C", 0.6667, 1.0, 0.5255], ["C", 0.8333, 0.3333, 0.5255], ["C", 0.0, 0.6667, 0.5255], ["C", 0.0, 0.1667, 0.5255], ["Si", 0.1667, 0.5, 0.4845], ["Si", 0.3333, 0.8333, 0.4845], ["Si", 0.1667, 1.0, 0.4845], ["Si", 0.3333, 0.3333, 0.4845], ["Si", 0.5, 0.6667, 0.4845], ["Si", 0.5, 0.1667, 0.4845], ["Si", 0.6667, 0.5, 0.4845], ["Si", 0.8333, 0.8333, 0.4845], ["Si", 0.6667, 1.0, 0.4845], ["Si", 0.8333, 0.3333, 0.4845], ["Si", 0.0, 0.6667, 0.4845], ["Si", 0.0, 0.1667, 0.4845], ["C", 0.1667, 0.6667, 0.4709], ["C", 0.3333, 0.0, 0.4709], ["C", 0.1667, 0.1667, 0.4709], ["C", 0.3333, 0.5, 0.4709], ["C", 0.5, 0.8333, 0.4709], ["C", 0.5, 0.3333, 0.4709], ["C", 0.6667, 0.6667, 0.4709], ["C", 0.8333, 0.0, 0.4709], ["C", 0.6667, 0.1667, 0.4709], ["C", 0.8333, 0.5, 0.4709], ["C", 0.0, 0.8333, 0.4709], ["C", 0.0, 0.3333, 0.4709], ["Si", 0.1667, 0.6667, 0.43], ["Si", 0.3333, 0.0, 0.43], ["Si", 0.1667, 0.1667, 0.43], ["Si", 0.3333, 0.5, 0.43], ["Si", 0.5, 0.8333, 0.43], ["Si", 0.5, 0.3333, 0.43], ["Si", 0.6667, 0.6667, 0.43], ["Si", 0.8333, 0.0, 0.43], ["Si", 0.6667, 0.1667, 0.43], ["Si", 0.8333, 0.5, 0.43], ["Si", 0.0, 0.8333, 0.43], ["Si", 0.0, 0.3333, 0.43], ["C", 1.0, 0.5, 0.4165], ["C", 0.1667, 0.8333, 0.4165], ["C", 0.0, 0.0, 0.4165], ["C", 0.1667, 0.3333, 0.4165], ["C", 0.3333, 0.6667, 0.4165], ["C", 0.3333, 0.1667, 0.4165], ["C", 0.5, 0.5, 0.4165], ["C", 0.6667, 0.8333, 0.4165], ["C", 0.5, 1.0, 0.4165], ["C", 0.6667, 0.3333, 0.4165], ["C", 0.8333, 0.6667, 0.4165], ["C", 0.8333, 0.1667, 0.4165], ["Si", 1.0, 0.5, 0.3754], ["Si", 0.1667, 0.8333, 0.3754], ["Si", 0.0, 0.0, 0.3754], ["Si", 0.1667, 0.3333, 0.3754], ["Si", 0.3333, 0.6667, 0.3754], ["Si", 0.3333, 0.1667, 0.3754], ["Si", 0.5, 0.5, 0.3754], ["Si", 0.6667, 0.8333, 0.3754], ["Si", 0.5, 1.0, 0.3754], ["Si", 0.6667, 0.3333, 0.3754], ["Si", 0.8333, 0.6667, 0.3754], ["Si", 0.8333, 0.1667, 0.3754], ["C", 0.1667, 0.6667, 0.3618], ["C", 0.3333, 0.0, 0.3618], ["C", 0.1667, 0.1667, 0.3618], ["C", 0.3333, 0.5, 0.3618], ["C", 0.5, 0.8333, 0.3618], ["C", 0.5, 0.3333, 0.3618], ["C", 0.6667, 0.6667, 0.3618], ["C", 0.8333, 0.0, 0.3618], ["C", 0.6667, 0.1667, 0.3618], ["C", 0.8333, 0.5, 0.3618], ["C", 0.0, 0.8333, 0.3618], ["C", 0.0, 0.3333, 0.3618], ["H", 0.1667, 0.6667, 0.3386], ["H", 0.3333, 0.0, 0.3386], ["H", 0.1667, 0.1667, 0.3386], ["H", 0.3333, 0.5, 0.3386], ["H", 0.5, 0.8333, 0.3386], ["H", 0.5, 0.3333, 0.3386], ["H", 0.6667, 0.6667, 0.3386], ["H", 0.8333, 0.0, 0.3386], ["H", 0.6667, 0.1667, 0.3386], ["H", 0.8333, 0.5, 0.3386], ["H", 0.0, 0.8333, 0.3386], ["H", 0.0, 0.3333, 0.3386], ["Si", 0.9994, 0.4981, 0.9993], ["Si", 0.1682, 0.8282, 0.9994], ["Si", 1.0, 0.998, 0.0019], ["Si", 0.1688, 0.3304, 0.9973], ["Si", 0.3344, 0.6651, 0.9994], ["Si", 0.3337, 0.1561, 0.996], ["Si", 0.5032, 0.5033, 0.9986], ["Si", 0.6659, 0.8331, 0.001], ["Si", 0.5036, 0.9997, 0.0007], ["Si", 0.6697, 0.3345, 0.9995], ["Si", 0.836, 0.6682, 0.002], ["Si", 0.8363, 0.1649, 0.0006], ["C", 0.1677, 0.6625, 0.0138], ["C", 0.3354, 0.9967, 0.0136], ["C", 0.1704, 0.1661, 0.0126], ["C", 0.3337, 0.4978, 0.0128], ["C", 0.4989, 0.8315, 0.0143], ["C", 0.4999, 0.3318, 0.0118], ["C", 0.6676, 0.6671, 0.0144], ["C", 0.8326, 0.9985, 0.0148], ["C", 0.67, 0.1679, 0.0137], ["C", 0.8342, 0.4994, 0.0142], ["C", 0.0034, 0.8329, 0.0147], ["C", 0.0031, 0.3318, 0.0132], ["Si", 0.1671, 0.6659, 0.0541], ["Si", 0.3335, 0.9999, 0.054], ["Si", 0.1684, 0.1675, 0.0536], ["Si", 0.3329, 0.4991, 0.0537], ["Si", 0.4991, 0.8327, 0.0546], ["Si", 0.4993, 0.3327, 0.0532], ["Si", 0.6663, 0.6664, 0.0546], ["Si", 0.8331, 0.9999, 0.0549], ["Si", 0.6672, 0.1672, 0.0544], ["Si", 0.8334, 0.4996, 0.0545], ["Si", 0.0011, 0.8334, 0.0548], ["Si", 0.0013, 0.3333, 0.0539], ["C", 0.1667, 0.5, 0.0681], ["C", 0.3333, 0.8333, 0.0681], ["C", 0.1667, 1.0, 0.0681], ["C", 0.3333, 0.3333, 0.0681], ["C", 0.5, 0.6667, 0.0681], ["C", 0.5, 0.1667, 0.0681], ["C", 0.6667, 0.5, 0.0681], ["C", 0.8333, 0.8333, 0.0681], ["C", 0.6667, 1.0, 0.0681], ["C", 0.8333, 0.3333, 0.0681], ["C", 0.0, 0.6667, 0.0681], ["C", 0.0, 0.1667, 0.0681], ["Si", 0.1667, 0.5, 0.1091], ["Si", 0.3333, 0.8333, 0.1091], ["Si", 0.1667, 1.0, 0.1091], ["Si", 0.3333, 0.3333, 0.1091], ["Si", 0.5, 0.6667, 0.1091], ["Si", 0.5, 0.1667, 0.1091], ["Si", 0.6667, 0.5, 0.1091], ["Si", 0.8333, 0.8333, 0.1091], ["Si", 0.6667, 1.0, 0.1091], ["Si", 0.8333, 0.3333, 0.1091], ["Si", 0.0, 0.6667, 0.1091], ["Si", 0.0, 0.1667, 0.1091], ["C", 0.1667, 0.6667, 0.1227], ["C", 0.3333, 0.0, 0.1227], ["C", 0.1667, 0.1667, 0.1227], ["C", 0.3333, 0.5, 0.1227], ["C", 0.5, 0.8333, 0.1227], ["C", 0.5, 0.3333, 0.1227], ["C", 0.6667, 0.6667, 0.1227], ["C", 0.8333, 0.0, 0.1227], ["C", 0.6667, 0.1667, 0.1227], ["C", 0.8333, 0.5, 0.1227], ["C", 0.0, 0.8333, 0.1227], ["C", 0.0, 0.3333, 0.1227], ["Si", 0.1667, 0.6667, 0.1636], ["Si", 0.3333, 0.0, 0.1636], ["Si", 0.1667, 0.1667, 0.1636], ["Si", 0.3333, 0.5, 0.1636], ["Si", 0.5, 0.8333, 0.1636], ["Si", 0.5, 0.3333, 0.1636], ["Si", 0.6667, 0.6667, 0.1636], ["Si", 0.8333, 0.0, 0.1636], ["Si", 0.6667, 0.1667, 0.1636], ["Si", 0.8333, 0.5, 0.1636], ["Si", 0.0, 0.8333, 0.1636], ["Si", 0.0, 0.3333, 0.1636], ["C", 1.0, 0.5, 0.1771], ["C", 0.1667, 0.8333, 0.1771], ["C", 0.0, 0.0, 0.1771], ["C", 0.1667, 0.3333, 0.1771], ["C", 0.3333, 0.6667, 0.1771], ["C", 0.3333, 0.1667, 0.1771], ["C", 0.5, 0.5, 0.1771], ["C", 0.6667, 0.8333, 0.1771], ["C", 0.5, 1.0, 0.1771], ["C", 0.6667, 0.3333, 0.1771], ["C", 0.8333, 0.6667, 0.1771], ["C", 0.8333, 0.1667, 0.1771], ["Si", 1.0, 0.5, 0.2182], ["Si", 0.1667, 0.8333, 0.2182], ["Si", 0.0, 0.0, 0.2182], ["Si", 0.1667, 0.3333, 0.2182], ["Si", 0.3333, 0.6667, 0.2182], ["Si", 0.3333, 0.1667, 0.2182], ["Si", 0.5, 0.5, 0.2182], ["Si", 0.6667, 0.8333, 0.2182], ["Si", 0.5, 1.0, 0.2182], ["Si", 0.6667, 0.3333, 0.2182], ["Si", 0.8333, 0.6667, 0.2182], ["Si", 0.8333, 0.1667, 0.2182], ["C", 0.1667, 0.6667, 0.2318], ["C", 0.3333, 0.0, 0.2318], ["C", 0.1667, 0.1667, 0.2318], ["C", 0.3333, 0.5, 0.2318], ["C", 0.5, 0.8333, 0.2318], ["C", 0.5, 0.3333, 0.2318], ["C", 0.6667, 0.6667, 0.2318], ["C", 0.8333, 0.0, 0.2318], ["C", 0.6667, 0.1667, 0.2318], ["C", 0.8333, 0.5, 0.2318], ["C", 0.0, 0.8333, 0.2318], ["C", 0.0, 0.3333, 0.2318], ["H", 0.1667, 0.6667, 0.255], ["H", 0.3333, 0.0, 0.255], ["H", 0.1667, 0.1667, 0.255], ["H", 0.3333, 0.5, 0.255], ["H", 0.5, 0.8333, 0.255], ["H", 0.5, 0.3333, 0.255], ["H", 0.6667, 0.6667, 0.255], ["H", 0.8333, 0.0, 0.255], ["H", 0.6667, 0.1667, 0.255], ["H", 0.8333, 0.5, 0.255], ["H", 0.0, 0.8333, 0.255], ["H", 0.0, 0.3333, 0.255], ["N", 0.1635, 0.8265, 0.6315], ["Ti", 0.1603, 0.6761, 0.6502], ["O", 0.6647, 0.6122, 0.8665], ["O", 0.986, 0.5935, 0.6778], ["O", 0.8363, 0.1568, 0.9652], ["O", 0.2447, 0.0594, 0.694], ["In", 0.1504, 0.9934, 0.6549], ["O", 0.2164, 0.756, 0.8514], ["N", 0.7933, 0.4202, 0.8059], ["O", 0.9826, 0.9892, 0.9673], ["In", 0.6727, 0.5199, 0.8252], ["N", 0.5642, 0.2499, 0.7335], ["In", 0.3998, 0.7143, 0.714], ["O", 0.1021, 0.2227, 0.7352], ["O", 0.4043, 0.5514, 0.9069], ["In", 0.7016, 0.8662, 0.8264], ["In", 0.5042, 0.8673, 0.657], ["O", 0.6509, 0.8359, 0.6294], ["In", 0.3605, 0.3203, 0.9387], ["In", 0.7061, 0.2005, 0.8187], ["In", 0.993, 0.1436, 0.9369], ["O", 0.0111, 0.0084, 0.8048], ["O", 0.5804, 0.7857, 0.6888], ["O", 0.319, 0.6704, 0.6291], ["O", 0.3678, 0.5071, 0.7568], ["O", 0.6821, 0.356, 0.6277], ["O", 0.1489, 0.3285, 0.6318], ["N", 0.3704, 0.4309, 0.6981], ["O", 0.7015, 0.0919, 0.7393], ["In", 0.8757, 0.0729, 0.725], ["O", 0.4576, 0.8259, 0.9119], ["N", 0.1639, 0.8114, 0.9634], ["N", 0.3393, 0.1823, 0.6341], ["O", 0.4541, 0.0473, 0.8731], ["Ti", 0.9656, 0.3779, 0.8761], ["O", 0.7522, 0.2273, 0.8653], ["In", 0.7072, 0.5302, 0.9375], ["In", 0.0179, 0.543, 0.8196], ["In", 0.1497, 0.5012, 0.9385], ["O", 0.8849, 0.2367, 0.6923], ["N", 0.3305, 0.1345, 0.9594], ["O", 0.0314, 0.1213, 0.8579], ["In", 0.3397, 0.3704, 0.6547], ["O", 0.5203, 0.0071, 0.9655], ["Ti", 0.7066, 0.2111, 0.7087], ["O", 0.3422, 0.6632, 0.9635], ["O", 0.2783, 0.2646, 0.8927], ["O", 0.2084, 0.2754, 0.8085], ["In", 0.3564, 0.1946, 0.8063], ["In", 0.5698, 0.4446, 0.7103], ["O", 0.2969, 0.7653, 0.6795], ["In", 0.1941, 0.709, 0.7654], ["Ti", 0.3756, 0.9463, 0.84], ["In", 0.6279, 0.9943, 0.8868], ["O", 0.9394, 0.937, 0.7441], ["N", 0.1766, 0.554, 0.7265], ["In", 0.6892, 0.1774, 0.9384], ["N", 0.5518, 0.3926, 0.909], ["In", 0.4727, 0.056, 0.7579], ["O", 0.6821, 0.3404, 0.964], ["N", 0.7908, 0.7406, 0.8093], ["In", 0.5195, 0.1804, 0.6538], ["Ti", 0.0218, 0.1751, 0.8238], ["O", 0.7346, 0.6088, 0.6795], ["In", 0.5926, 0.2691, 0.8813], ["Ti", 0.0063, 0.5569, 0.7169], ["Ti", 0.5216, 0.6912, 0.9397], ["Ti", 0.241, 0.4133, 0.7289], ["In", 0.9457, 0.1553, 0.6558], ["N", 0.1277, 0.5675, 0.8968], ["O", 0.5052, 0.5163, 0.6293], ["O", 0.2065, 0.5851, 0.7984], ["Ti", 0.0195, 0.8661, 0.8215], ["O", 0.1877, 0.8894, 0.9027], ["O", 0.975, 0.8169, 0.8609], ["O", 0.8124, 0.0857, 0.8135], ["N", 0.1701, 0.3285, 0.959], ["Ti", 0.0608, 0.6955, 0.8841], ["O", 0.3971, 0.8407, 0.7493], ["In", 0.862, 0.7469, 0.7642], ["O", 0.9944, 0.5132, 0.6288], ["O", 0.6995, 0.5699, 0.7445], ["O", 0.0579, 0.7453, 0.7986], ["O", 0.2748, 0.0544, 0.7683], ["O", 0.752, 0.9065, 0.8714], ["O", 0.0249, 0.7069, 0.7407], ["O", 0.8075, 0.1691, 0.628], ["O", 0.2285, 0.0103, 0.837], ["O", 0.6753, 0.3549, 0.6814], ["O", 0.6459, 0.828, 0.9662], ["O", 0.922, 0.5263, 0.8622], ["Ti", 0.4374, 0.4361, 0.8782], ["O", 0.0282, 0.3587, 0.8404], ["In", 0.1527, 0.0463, 0.8795], ["In", 0.346, 0.4929, 0.8018], ["N", 0.4843, 0.0721, 0.8071], ["O", 0.9, 0.9873, 0.6864], ["O", 0.8586, 0.4019, 0.7324], ["O", 0.9897, 0.4897, 0.9647], ["O", 0.8279, 0.6592, 0.6288], ["In", 0.7015, 0.3963, 0.7645], ["In", 0.7724, 0.8023, 0.6614], ["In", 0.3463, 0.674, 0.8752], ["O", 0.9031, 0.6707, 0.9091], ["O", 0.4948, 0.3329, 0.8492], ["O", 0.842, 0.677, 0.967], ["O", 0.5038, 0.4151, 0.7949], ["N", 0.5128, 0.5256, 0.9615], ["N", 0.9754, 0.9886, 0.6326], ["In", 0.1583, 0.0546, 0.7329], ["O", 0.5101, 0.8621, 0.8455], ["O", 0.5731, 0.0675, 0.6834], ["Ti", 0.797, 0.7702, 0.8861], ["O", 0.4941, 0.0049, 0.6271], ["In", 0.0149, 0.8437, 0.941], ["Ti", 0.8055, 0.5142, 0.6565], ["In", 0.3411, 0.9433, 0.9379], ["O", 0.3858, 0.5348, 0.8478], ["O", 0.9817, 0.9762, 0.9109], ["O", 0.9534, 0.279, 0.9092], ["O", 0.6921, 0.7297, 0.9193]]}, "structure_after_r2scan": {"lattice_angstrom": [[9.228, 5.328, 0.0], [-9.228, 5.328, 0.0], [0.0, 0.0, 46.167]], "sites_fractional": [["Si", 0.9961, 0.5013, 0.593], ["Si", 0.1646, 0.8333, 0.5937], ["Si", 0.9939, 0.998, 0.595], ["Si", 0.1606, 0.3325, 0.595], ["Si", 0.3295, 0.6659, 0.593], ["Si", 0.3348, 0.1721, 0.5953], ["Si", 0.5013, 0.5052, 0.5941], ["Si", 0.6645, 0.8358, 0.5934], ["Si", 0.4968, 0.0012, 0.5919], ["Si", 0.6686, 0.3393, 0.5917], ["Si", 0.8325, 0.6675, 0.5926], ["Si", 0.8261, 0.1672, 0.5937], ["C", 0.1645, 0.667, 0.5796], ["C", 0.3305, 0.003, 0.5804], ["C", 0.1646, 0.1674, 0.5817], ["C", 0.3301, 0.4989, 0.5809], ["C", 0.4972, 0.8334, 0.5799], ["C", 0.4996, 0.3369, 0.5803], ["C", 0.6669, 0.6702, 0.58], ["C", 0.8307, 0.0019, 0.5801], ["C", 0.6631, 0.169, 0.5792], ["C", 0.8333, 0.503, 0.5787], ["C", 0.9989, 0.8346, 0.5803], ["C", 0.9969, 0.334, 0.5807], ["Si", 0.166, 0.6665, 0.539], ["Si", 0.3323, 0.0008, 0.5393], ["Si", 0.1663, 0.1665, 0.5399], ["Si", 0.3322, 0.4991, 0.5395], ["Si", 0.4995, 0.833, 0.539], ["Si", 0.4993, 0.3334, 0.5393], ["Si", 0.6667, 0.6672, 0.5391], ["Si", 0.8331, 0.0002, 0.5394], ["Si", 0.666, 0.167, 0.5387], ["Si", 0.8335, 0.5006, 0.5384], ["Si", 0.9998, 0.8336, 0.5393], ["Si", 0.9997, 0.3333, 0.5394], ["C", 0.1667, 0.5, 0.5255], ["C", 0.3333, 0.8333, 0.5255], ["C", 0.1667, 1.0, 0.5255], ["C", 0.3333, 0.3333, 0.5255], ["C", 0.5, 0.6667, 0.5255], ["C", 0.5, 0.1667, 0.5255], ["C", 0.6667, 0.5, 0.5255], ["C", 0.8333, 0.8333, 0.5255], ["C", 0.6667, 1.0, 0.5255], ["C", 0.8333, 0.3333, 0.5255], ["C", 0.0, 0.6667, 0.5255], ["C", 0.0, 0.1667, 0.5255], ["Si", 0.1667, 0.5, 0.4845], ["Si", 0.3333, 0.8333, 0.4845], ["Si", 0.1667, 1.0, 0.4845], ["Si", 0.3333, 0.3333, 0.4845], ["Si", 0.5, 0.6667, 0.4845], ["Si", 0.5, 0.1667, 0.4845], ["Si", 0.6667, 0.5, 0.4845], ["Si", 0.8333, 0.8333, 0.4845], ["Si", 0.6667, 1.0, 0.4845], ["Si", 0.8333, 0.3333, 0.4845], ["Si", 0.0, 0.6667, 0.4845], ["Si", 0.0, 0.1667, 0.4845], ["C", 0.1667, 0.6667, 0.4709], ["C", 0.3333, 0.0, 0.4709], ["C", 0.1667, 0.1667, 0.4709], ["C", 0.3333, 0.5, 0.4709], ["C", 0.5, 0.8333, 0.4709], ["C", 0.5, 0.3333, 0.4709], ["C", 0.6667, 0.6667, 0.4709], ["C", 0.8333, 0.0, 0.4709], ["C", 0.6667, 0.1667, 0.4709], ["C", 0.8333, 0.5, 0.4709], ["C", 0.0, 0.8333, 0.4709], ["C", 0.0, 0.3333, 0.4709], ["Si", 0.1667, 0.6667, 0.43], ["Si", 0.3333, 0.0, 0.43], ["Si", 0.1667, 0.1667, 0.43], ["Si", 0.3333, 0.5, 0.43], ["Si", 0.5, 0.8333, 0.43], ["Si", 0.5, 0.3333, 0.43], ["Si", 0.6667, 0.6667, 0.43], ["Si", 0.8333, 0.0, 0.43], ["Si", 0.6667, 0.1667, 0.43], ["Si", 0.8333, 0.5, 0.43], ["Si", 0.0, 0.8333, 0.43], ["Si", 0.0, 0.3333, 0.43], ["C", 1.0, 0.5, 0.4165], ["C", 0.1667, 0.8333, 0.4165], ["C", 0.0, 0.0, 0.4165], ["C", 0.1667, 0.3333, 0.4165], ["C", 0.3333, 0.6667, 0.4165], ["C", 0.3333, 0.1667, 0.4165], ["C", 0.5, 0.5, 0.4165], ["C", 0.6667, 0.8333, 0.4165], ["C", 0.5, 1.0, 0.4165], ["C", 0.6667, 0.3333, 0.4165], ["C", 0.8333, 0.6667, 0.4165], ["C", 0.8333, 0.1667, 0.4165], ["Si", 1.0, 0.5, 0.3754], ["Si", 0.1667, 0.8333, 0.3754], ["Si", 0.0, 0.0, 0.3754], ["Si", 0.1667, 0.3333, 0.3754], ["Si", 0.3333, 0.6667, 0.3754], ["Si", 0.3333, 0.1667, 0.3754], ["Si", 0.5, 0.5, 0.3754], ["Si", 0.6667, 0.8333, 0.3754], ["Si", 0.5, 1.0, 0.3754], ["Si", 0.6667, 0.3333, 0.3754], ["Si", 0.8333, 0.6667, 0.3754], ["Si", 0.8333, 0.1667, 0.3754], ["C", 0.1667, 0.6667, 0.3618], ["C", 0.3333, 0.0, 0.3618], ["C", 0.1667, 0.1667, 0.3618], ["C", 0.3333, 0.5, 0.3618], ["C", 0.5, 0.8333, 0.3618], ["C", 0.5, 0.3333, 0.3618], ["C", 0.6667, 0.6667, 0.3618], ["C", 0.8333, 0.0, 0.3618], ["C", 0.6667, 0.1667, 0.3618], ["C", 0.8333, 0.5, 0.3618], ["C", 0.0, 0.8333, 0.3618], ["C", 0.0, 0.3333, 0.3618], ["H", 0.1667, 0.6667, 0.3386], ["H", 0.3333, 0.0, 0.3386], ["H", 0.1667, 0.1667, 0.3386], ["H", 0.3333, 0.5, 0.3386], ["H", 0.5, 0.8333, 0.3386], ["H", 0.5, 0.3333, 0.3386], ["H", 0.6667, 0.6667, 0.3386], ["H", 0.8333, 0.0, 0.3386], ["H", 0.6667, 0.1667, 0.3386], ["H", 0.8333, 0.5, 0.3386], ["H", 0.0, 0.8333, 0.3386], ["H", 0.0, 0.3333, 0.3386], ["Si", 0.0014, 0.4997, 0.9985], ["Si", 0.1754, 0.8423, 0.002], ["Si", 0.9953, 0.9936, 0.0019], ["Si", 0.1686, 0.3249, 0.9975], ["Si", 0.3337, 0.665, 0.9984], ["Si", 0.3254, 0.1442, 0.9997], ["Si", 0.5016, 0.4978, 0.9984], ["Si", 0.6639, 0.8283, 0.0004], ["Si", 0.5041, 0.9973, 0.001], ["Si", 0.6693, 0.3297, 0.9998], ["Si", 0.8371, 0.6652, 0.0017], ["Si", 0.8361, 0.1629, 0.0005], ["C", 0.1685, 0.6682, 0.0121], ["C", 0.3402, 0.9966, 0.0163], ["C", 0.1662, 0.1605, 0.0133], ["C", 0.3328, 0.4966, 0.0117], ["C", 0.4983, 0.8286, 0.0137], ["C", 0.4961, 0.325, 0.0109], ["C", 0.6678, 0.6632, 0.0136], ["C", 0.8303, 0.9954, 0.0144], ["C", 0.6697, 0.1647, 0.0135], ["C", 0.8344, 0.4967, 0.0137], ["C", 0.0031, 0.8318, 0.0147], ["C", 0.004, 0.3321, 0.0122], ["Si", 0.1673, 0.6671, 0.0541], ["Si", 0.3348, 0.9996, 0.0558], ["Si", 0.1668, 0.1664, 0.0543], ["Si", 0.3329, 0.4994, 0.0536], ["Si", 0.4991, 0.8321, 0.0545], ["Si", 0.4986, 0.3314, 0.0537], ["Si", 0.6663, 0.6659, 0.0545], ["Si", 0.8323, 0.9991, 0.0549], ["Si", 0.6673, 0.1664, 0.0546], ["Si", 0.8335, 0.499, 0.0545], ["Si", 0.0005, 0.833, 0.0552], ["Si", 0.0012, 0.3333, 0.0538], ["C", 0.1667, 0.5, 0.0681], ["C", 0.3333, 0.8333, 0.0681], ["C", 0.1667, 1.0, 0.0681], ["C", 0.3333, 0.3333, 0.0681], ["C", 0.5, 0.6667, 0.0681], ["C", 0.5, 0.1667, 0.0681], ["C", 0.6667, 0.5, 0.0681], ["C", 0.8333, 0.8333, 0.0681], ["C", 0.6667, 1.0, 0.0681], ["C", 0.8333, 0.3333, 0.0681], ["C", 0.0, 0.6667, 0.0681], ["C", 0.0, 0.1667, 0.0681], ["Si", 0.1667, 0.5, 0.1091], ["Si", 0.3333, 0.8333, 0.1091], ["Si", 0.1667, 1.0, 0.1091], ["Si", 0.3333, 0.3333, 0.1091], ["Si", 0.5, 0.6667, 0.1091], ["Si", 0.5, 0.1667, 0.1091], ["Si", 0.6667, 0.5, 0.1091], ["Si", 0.8333, 0.8333, 0.1091], ["Si", 0.6667, 1.0, 0.1091], ["Si", 0.8333, 0.3333, 0.1091], ["Si", 0.0, 0.6667, 0.1091], ["Si", 0.0, 0.1667, 0.1091], ["C", 0.1667, 0.6667, 0.1227], ["C", 0.3333, 0.0, 0.1227], ["C", 0.1667, 0.1667, 0.1227], ["C", 0.3333, 0.5, 0.1227], ["C", 0.5, 0.8333, 0.1227], ["C", 0.5, 0.3333, 0.1227], ["C", 0.6667, 0.6667, 0.1227], ["C", 0.8333, 0.0, 0.1227], ["C", 0.6667, 0.1667, 0.1227], ["C", 0.8333, 0.5, 0.1227], ["C", 0.0, 0.8333, 0.1227], ["C", 0.0, 0.3333, 0.1227], ["Si", 0.1667, 0.6667, 0.1636], ["Si", 0.3333, 0.0, 0.1636], ["Si", 0.1667, 0.1667, 0.1636], ["Si", 0.3333, 0.5, 0.1636], ["Si", 0.5, 0.8333, 0.1636], ["Si", 0.5, 0.3333, 0.1636], ["Si", 0.6667, 0.6667, 0.1636], ["Si", 0.8333, 0.0, 0.1636], ["Si", 0.6667, 0.1667, 0.1636], ["Si", 0.8333, 0.5, 0.1636], ["Si", 0.0, 0.8333, 0.1636], ["Si", 0.0, 0.3333, 0.1636], ["C", 1.0, 0.5, 0.1771], ["C", 0.1667, 0.8333, 0.1771], ["C", 0.0, 0.0, 0.1771], ["C", 0.1667, 0.3333, 0.1771], ["C", 0.3333, 0.6667, 0.1771], ["C", 0.3333, 0.1667, 0.1771], ["C", 0.5, 0.5, 0.1771], ["C", 0.6667, 0.8333, 0.1771], ["C", 0.5, 1.0, 0.1771], ["C", 0.6667, 0.3333, 0.1771], ["C", 0.8333, 0.6667, 0.1771], ["C", 0.8333, 0.1667, 0.1771], ["Si", 1.0, 0.5, 0.2182], ["Si", 0.1667, 0.8333, 0.2182], ["Si", 0.0, 0.0, 0.2182], ["Si", 0.1667, 0.3333, 0.2182], ["Si", 0.3333, 0.6667, 0.2182], ["Si", 0.3333, 0.1667, 0.2182], ["Si", 0.5, 0.5, 0.2182], ["Si", 0.6667, 0.8333, 0.2182], ["Si", 0.5, 1.0, 0.2182], ["Si", 0.6667, 0.3333, 0.2182], ["Si", 0.8333, 0.6667, 0.2182], ["Si", 0.8333, 0.1667, 0.2182], ["C", 0.1667, 0.6667, 0.2318], ["C", 0.3333, 0.0, 0.2318], ["C", 0.1667, 0.1667, 0.2318], ["C", 0.3333, 0.5, 0.2318], ["C", 0.5, 0.8333, 0.2318], ["C", 0.5, 0.3333, 0.2318], ["C", 0.6667, 0.6667, 0.2318], ["C", 0.8333, 0.0, 0.2318], ["C", 0.6667, 0.1667, 0.2318], ["C", 0.8333, 0.5, 0.2318], ["C", 0.0, 0.8333, 0.2318], ["C", 0.0, 0.3333, 0.2318], ["H", 0.1667, 0.6667, 0.255], ["H", 0.3333, 0.0, 0.255], ["H", 0.1667, 0.1667, 0.255], ["H", 0.3333, 0.5, 0.255], ["H", 0.5, 0.8333, 0.255], ["H", 0.5, 0.3333, 0.255], ["H", 0.6667, 0.6667, 0.255], ["H", 0.8333, 0.0, 0.255], ["H", 0.6667, 0.1667, 0.255], ["H", 0.8333, 0.5, 0.255], ["H", 0.0, 0.8333, 0.255], ["H", 0.0, 0.3333, 0.255], ["N", 0.166, 0.8243, 0.6313], ["Ti", 0.1654, 0.6755, 0.6497], ["O", 0.6638, 0.5777, 0.8682], ["O", 0.9936, 0.5909, 0.6781], ["O", 0.8376, 0.1536, 0.9649], ["O", 0.249, 0.0467, 0.6934], ["In", 0.1558, 0.9932, 0.6539], ["O", 0.2199, 0.7357, 0.8523], ["N", 0.7933, 0.3956, 0.8054], ["O", 0.9773, 0.9763, 0.9671], ["In", 0.6752, 0.4934, 0.8254], ["N", 0.5629, 0.2406, 0.732], ["In", 0.403, 0.6973, 0.712], ["O", 0.1083, 0.2097, 0.7341], ["O", 0.4112, 0.5292, 0.9063], ["In", 0.6991, 0.8399, 0.8251], ["In", 0.5077, 0.8627, 0.6562], ["O", 0.6557, 0.836, 0.6291], ["In", 0.3536, 0.2938, 0.9385], ["In", 0.7045, 0.1759, 0.8175], ["In", 0.987, 0.1252, 0.9369], ["O", 0.0189, 0.9836, 0.8029], ["O", 0.5884, 0.7835, 0.6881], ["O", 0.3196, 0.6668, 0.6288], ["O", 0.3729, 0.491, 0.757], ["O", 0.6843, 0.3563, 0.6274], ["O", 0.1509, 0.3283, 0.6316], ["N", 0.3771, 0.4346, 0.6975], ["O", 0.7067, 0.0902, 0.7393], ["In", 0.8772, 0.0646, 0.7243], ["O", 0.4715, 0.8011, 0.9106], ["N", 0.2066, 0.9002, 0.9649], ["N", 0.343, 0.1824, 0.634], ["O", 0.4553, 0.0198, 0.8739], ["Ti", 0.9656, 0.3552, 0.875], ["O", 0.7519, 0.203, 0.8652], ["In", 0.7094, 0.5143, 0.9379], ["In", 0.0165, 0.5136, 0.8178], ["In", 0.1444, 0.4735, 0.9377], ["O", 0.8915, 0.2339, 0.6928], ["N", 0.3015, 0.0797, 0.9635], ["O", 0.0339, 0.0902, 0.8563], ["In", 0.343, 0.3711, 0.6537], ["O", 0.5142, 0.9994, 0.9653], ["Ti", 0.7132, 0.2087, 0.7067], ["O", 0.3336, 0.6683, 0.9615], ["O", 0.279, 0.2394, 0.8934], ["O", 0.2087, 0.2506, 0.8078], ["In", 0.3507, 0.1626, 0.8037], ["In", 0.5798, 0.4461, 0.7084], ["O", 0.301, 0.7569, 0.6796], ["In", 0.204, 0.6937, 0.765], ["Ti", 0.3777, 0.926, 0.8396], ["In", 0.6383, 0.9754, 0.8846], ["O", 0.9389, 0.9263, 0.7441], ["N", 0.1792, 0.5419, 0.7269], ["In", 0.6828, 0.1624, 0.939], ["N", 0.5463, 0.3599, 0.9119], ["In", 0.4794, 0.0401, 0.7538], ["O", 0.6812, 0.3293, 0.9642], ["N", 0.793, 0.7169, 0.8099], ["In", 0.5243, 0.1796, 0.6531], ["Ti", 0.0226, 0.1459, 0.8226], ["O", 0.7437, 0.606, 0.6792], ["In", 0.5903, 0.2407, 0.8829], ["Ti", 0.0124, 0.5545, 0.7167], ["Ti", 0.5309, 0.6724, 0.9383], ["Ti", 0.2456, 0.4008, 0.7287], ["In", 0.9496, 0.1512, 0.6551], ["N", 0.1363, 0.5457, 0.896], ["O", 0.5091, 0.5177, 0.6291], ["O", 0.212, 0.566, 0.7989], ["Ti", 0.016, 0.8384, 0.8212], ["O", 0.1894, 0.8557, 0.9054], ["O", 0.9797, 0.7919, 0.8621], ["O", 0.8135, 0.0614, 0.8139], ["N", 0.1712, 0.31, 0.9588], ["Ti", 0.0647, 0.6706, 0.8838], ["O", 0.4074, 0.8233, 0.7489], ["In", 0.8662, 0.7349, 0.7628], ["O", 0.9912, 0.5135, 0.6288], ["O", 0.695, 0.558, 0.746], ["O", 0.0608, 0.7221, 0.8001], ["O", 0.2778, 0.0298, 0.7664], ["O", 0.7538, 0.8745, 0.8703], ["O", 0.0365, 0.7055, 0.7413], ["O", 0.8096, 0.1684, 0.6284], ["O", 0.2306, 0.987, 0.8374], ["O", 0.6859, 0.352, 0.681], ["O", 0.6404, 0.8138, 0.9653], ["O", 0.9243, 0.5025, 0.8625], ["Ti", 0.4406, 0.4112, 0.8775], ["O", 0.0281, 0.3324, 0.8401], ["In", 0.1585, 0.0222, 0.879], ["In", 0.3475, 0.4679, 0.8009], ["N", 0.4828, 0.0442, 0.8068], ["O", 0.9056, 0.9835, 0.6862], ["O", 0.8614, 0.404, 0.7323], ["O", 0.0063, 0.5078, 0.9634], ["O", 0.8311, 0.6577, 0.6285], ["In", 0.6966, 0.3796, 0.7639], ["In", 0.7782, 0.7988, 0.6604], ["In", 0.3485, 0.6472, 0.8729], ["O", 0.9086, 0.6504, 0.91], ["O", 0.4988, 0.3086, 0.8509], ["O", 0.8521, 0.6709, 0.9665], ["O", 0.5035, 0.3858, 0.7958], ["N", 0.5079, 0.5074, 0.9609], ["N", 0.9781, 0.9862, 0.6323], ["In", 0.1572, 0.0356, 0.7317], ["O", 0.5117, 0.8359, 0.8453], ["O", 0.5795, 0.0652, 0.6829], ["Ti", 0.8009, 0.7418, 0.8849], ["O", 0.4944, 0.0027, 0.6273], ["In", 0.016, 0.8339, 0.9401], ["Ti", 0.8162, 0.512, 0.6545], ["In", 0.3481, 0.8693, 0.9358], ["O", 0.3906, 0.5072, 0.8474], ["O", 0.9909, 0.9652, 0.9102], ["O", 0.9539, 0.2605, 0.909], ["O", 0.7006, 0.7117, 0.9195]]}, "definitions": "The barrier for holes is the channel's valence edge less the insulator's, and that for electrons is the insulator's conduction edge less the channel's. By our own rule, the glass's valence edge passes over one filled level for every 20 anions, which in oxides usually puts it 0.2 to 0.7 eV under the highest, and with nitrogen can put it further. Its conduction edge passes over up to as many empty levels that are spread over fewer than ten atoms.", "run_times": ["r²SCAN and HSE06 on the channel's crystal (8 atoms): 8 s on 16 vCPUs (Intel Xeon).", "melt, quench and vibrations of the glass with PET-MAD, 6 runs (115 atoms): 1,925 to 2,757 s each on 4 vCPUs (AMD EPYC).", "r²SCAN relaxation of the glass in the DFT code, 6 runs (115 atoms): 213 to 1,446 s each on 16 vCPUs (AMD EPYC, Intel Xeon).", "levels of the glass in the DFT code, once with HSE06 and twice with dielectric-dependent PBE0, 6 runs (115 atoms): 606 to 698 s each on 16 vCPUs (Intel Xeon).", "melt and quench of the insulator on the channel with PET-MAD, 10 runs (289 atoms): 1,026 to 1,670 s each on 16 vCPUs (AMD EPYC).", "r²SCAN relaxation of the stack in the DFT code, 10 runs (385 atoms): 183 to 793 s each on 16 vCPUs (AMD EPYC, Intel Xeon)."]}